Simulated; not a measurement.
{"series": "Core levels after a step on α-cristobalite SiO₂(101) with 4.9 single silanols per nm²: first a precursor of Si binds at O–H and loses OMe as MeOH; and in this step O₃ enters the grafted atom's bond to Me", "what_changes": "the rest of the precursor", "about": "These values are gathered from the members' own records, and the series may have further members that aren't given here. A pair of members is compared in the methods that have both. The methods disagree on it if two put it in opposite orders, each by more than any stated margin, and it's otherwise too close to tell if one is within that margin. Signs are counted likewise. A percentage is null where the mean size is within the margin. Agreement between methods doesn't show that they're right.", "quantities": [{"quantity": "Si 2p3/2 binding energy from the clean face's vacuum level, in eV", "methods_and_checks": ["Plane-wave PAW DFT in VASP 6.6.1, as the difference of total energies with and without a core hole, corrected on a surface for the hole's periodic images. Each functional takes the same structure, which r²SCAN+rVV10 in our DFT code relaxed, mostly from a learned potential's proposal. Each element's binding energies are tied to one measured line, so the functionals' agreement on their size shows little, and it's their changes between members that test them. The runs have a frozen core, and on our test molecules r²SCAN's 2p shifts of Al, Si, P and S were on average 6 to 7% larger than all-electron PySCF's, by up to 0.6 eV, and some metals' were off by as large a share or more. A small shift whose initial- and final-state parts nearly cancel can be off by a larger one. A member with unlike atoms of an element gives the sort that its note names. Unless the quantity names an element, that atom can be of another element from one member to the next, as the one that binds comes first. Outside metals each face has its own zero, its vacuum level, so a change of binding energy between faces includes that of their potentials, and spectra wouldn't show it as it stands. Members can differ in their site and coverage, and their own records have the known errors."], "members": [{"member": "SiMe(OMe)₃", "note": "2p3/2 of Si in C3H9O5Si, bonded to 3 O, and to O of the surface; its own record has a doubt; its sort is unchecked against measurements", "r²SCAN": 108.58, "HSE06": 108.67, "PBEsol": 108.35}, {"member": "SiMe₂(OMe)₂", "note": "2p3/2 of Si in C3H9O4Si, bonded to 2 O and C, and to O of the surface; its sort is unchecked against measurements", "r²SCAN": 108.12, "HSE06": 108.2, "PBEsol": 107.96}], "agreement": {"margin": 0.1, "all methods": {"on_each_member's_sign": {"agree": 2, "disagree": 0}, "on_each_pair's_order": {"agree": 1, "disagree": 0}}, "HSE06 against r²SCAN": {"on_each_member's_sign": {"agree": 2, "disagree": 0}, "on_each_pair's_order": {"agree": 1, "disagree": 0}, "mean_difference": 0.085, "mean_absolute_difference_as_percent_of_the_mean_size": 0.1, "mean_absolute_difference_in_changes_between_members_as_percent_of_their_mean_size": 2.2}, "PBEsol against r²SCAN": {"on_each_member's_sign": {"agree": 2, "disagree": 0}, "on_each_pair's_order": {"agree": 1, "disagree": 0}, "mean_difference": -0.195, "mean_absolute_difference_as_percent_of_the_mean_size": 0.2, "mean_absolute_difference_in_changes_between_members_as_percent_of_their_mean_size": 15.2}}}, {"quantity": "O 1s binding energy from the clean face's vacuum level, in eV", "methods_and_checks": ["Plane-wave PAW DFT in VASP 6.6.1, as the difference of total energies with and without a core hole, corrected on a surface for the hole's periodic images. Each functional takes the same structure, which r²SCAN+rVV10 in our DFT code relaxed, mostly from a learned potential's proposal. Each element's binding energies are tied to one measured line, so the functionals' agreement on their size shows little, and it's their changes between members that test them. The runs have a frozen core, and on our test molecules r²SCAN's 2p shifts of Al, Si, P and S were on average 6 to 7% larger than all-electron PySCF's, by up to 0.6 eV, and some metals' were off by as large a share or more. A small shift whose initial- and final-state parts nearly cancel can be off by a larger one. A member with unlike atoms of an element gives the sort that its note names. Unless the quantity names an element, that atom can be of another element from one member to the next, as the one that binds comes first. Outside metals each face has its own zero, its vacuum level, so a change of binding energy between faces includes that of their potentials, and spectra wouldn't show it as it stands. Members can differ in their site and coverage, and their own records have the known errors."], "members": [{"member": "SiMe(OMe)₃", "note": "1s of O in C3H9O5Si, bonded to C and Si; its own record has a doubt; its sort is unchecked against measurements", "r²SCAN": 538.55, "HSE06": 538.55, "PBEsol": 538.61}, {"member": "SiMe₂(OMe)₂", "note": "1s of O in C3H9O4Si, bonded to O and C; its sort is unchecked against measurements", "r²SCAN": 539.91, "HSE06": 540.02, "PBEsol": 539.94}], "agreement": {"margin": 0.1, "all methods": {"on_each_member's_sign": {"agree": 2, "disagree": 0}, "on_each_pair's_order": {"agree": 1, "disagree": 0}}, "HSE06 against r²SCAN": {"on_each_member's_sign": {"agree": 2, "disagree": 0}, "on_each_pair's_order": {"agree": 1, "disagree": 0}, "mean_difference": 0.055, "mean_absolute_difference_as_percent_of_the_mean_size": 0.0, "mean_absolute_difference_in_changes_between_members_as_percent_of_their_mean_size": 8.1}, "PBEsol against r²SCAN": {"on_each_member's_sign": {"agree": 2, "disagree": 0}, "on_each_pair's_order": {"agree": 1, "disagree": 0}, "mean_difference": 0.045, "mean_absolute_difference_as_percent_of_the_mean_size": 0.0, "mean_absolute_difference_in_changes_between_members_as_percent_of_their_mean_size": 2.2}}}, {"quantity": "C 1s binding energy from the clean face's vacuum level, in eV", "methods_and_checks": ["Plane-wave PAW DFT in VASP 6.6.1, as the difference of total energies with and without a core hole, corrected on a surface for the hole's periodic images. Each functional takes the same structure, which r²SCAN+rVV10 in our DFT code relaxed, mostly from a learned potential's proposal. Each element's binding energies are tied to one measured line, so the functionals' agreement on their size shows little, and it's their changes between members that test them. The runs have a frozen core, and on our test molecules r²SCAN's 2p shifts of Al, Si, P and S were on average 6 to 7% larger than all-electron PySCF's, by up to 0.6 eV, and some metals' were off by as large a share or more. A small shift whose initial- and final-state parts nearly cancel can be off by a larger one. A member with unlike atoms of an element gives the sort that its note names. Unless the quantity names an element, that atom can be of another element from one member to the next, as the one that binds comes first. Outside metals each face has its own zero, its vacuum level, so a change of binding energy between faces includes that of their potentials, and spectra wouldn't show it as it stands. Members can differ in their site and coverage, and their own records have the known errors."], "members": [{"member": "SiMe(OMe)₃", "note": "1s of C in C3H9O5Si, bonded to 3 H and O; its own record has a doubt; its sort is unchecked against measurements", "r²SCAN": 292.46, "HSE06": 292.5, "PBEsol": 292.36}, {"member": "SiMe₂(OMe)₂", "note": "1s of C in C3H9O4Si, bonded to 3 H and O; its sort is unchecked against measurements", "r²SCAN": 292.2, "HSE06": 292.27, "PBEsol": 292.1}], "agreement": {"margin": 0.1, "all methods": {"on_each_member's_sign": {"agree": 2, "disagree": 0}, "on_each_pair's_order": {"agree": 1, "disagree": 0}}, "HSE06 against r²SCAN": {"on_each_member's_sign": {"agree": 2, "disagree": 0}, "on_each_pair's_order": {"agree": 1, "disagree": 0}, "mean_difference": 0.055, "mean_absolute_difference_as_percent_of_the_mean_size": 0.0, "mean_absolute_difference_in_changes_between_members_as_percent_of_their_mean_size": 11.5}, "PBEsol against r²SCAN": {"on_each_member's_sign": {"agree": 2, "disagree": 0}, "on_each_pair's_order": {"agree": 1, "disagree": 0}, "mean_difference": -0.1, "mean_absolute_difference_as_percent_of_the_mean_size": 0.0, "mean_absolute_difference_in_changes_between_members_as_percent_of_their_mean_size": 0.0}}}, {"quantity": "shift from the substrate's own line, of a surface atom that the species has changed, in eV", "methods_and_checks": ["Plane-wave PAW DFT in VASP 6.6.1, as the difference of total energies with and without a core hole, corrected on a surface for the hole's periodic images. Each functional takes the same structure, which r²SCAN+rVV10 in our DFT code relaxed, mostly from a learned potential's proposal. Each element's binding energies are tied to one measured line, so the functionals' agreement on their size shows little, and it's their changes between members that test them. The runs have a frozen core, and on our test molecules r²SCAN's 2p shifts of Al, Si, P and S were on average 6 to 7% larger than all-electron PySCF's, by up to 0.6 eV, and some metals' were off by as large a share or more. A small shift whose initial- and final-state parts nearly cancel can be off by a larger one. A member with unlike atoms of an element gives the sort that its note names. Unless the quantity names an element, that atom can be of another element from one member to the next, as the one that binds comes first. Outside metals each face has its own zero, its vacuum level, so a change of binding energy between faces includes that of their potentials, and spectra wouldn't show it as it stands. Members can differ in their site and coverage, and their own records have the known errors."], "members": [{"member": "SiMe(OMe)₃", "note": "1s of surface O bonded to Si, and to Si of the species; its own record has a doubt; its sort is unchecked against measurements", "r²SCAN": 0.31, "HSE06": 0.31, "PBEsol": 0.31}, {"member": "SiMe₂(OMe)₂", "note": "1s of surface O bonded to Si, and to Si of the species; its sort is unchecked against measurements", "r²SCAN": 0.1, "HSE06": 0.09, "PBEsol": 0.12}], "agreement": {"margin": 0.1, "all methods": {"on_each_member's_sign": {"agree": 1, "disagree": 0, "too_close_to_tell": 1}, "on_each_pair's_order": {"agree": 1, "disagree": 0}}, "HSE06 against r²SCAN": {"on_each_member's_sign": {"agree": 1, "disagree": 0, "too_close_to_tell": 1}, "on_each_pair's_order": {"agree": 1, "disagree": 0}, "mean_difference": -0.005, "mean_absolute_difference_as_percent_of_the_mean_size": 2.4, "mean_absolute_difference_in_changes_between_members_as_percent_of_their_mean_size": 4.8}, "PBEsol against r²SCAN": {"on_each_member's_sign": {"agree": 1, "disagree": 0, "too_close_to_tell": 1}, "on_each_pair's_order": {"agree": 1, "disagree": 0}, "mean_difference": 0.01, "mean_absolute_difference_as_percent_of_the_mean_size": 4.9, "mean_absolute_difference_in_changes_between_members_as_percent_of_their_mean_size": 9.5}}}]}